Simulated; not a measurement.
{"subject": "A step of wet etching: the Si–N bond of Si(NH₂)₃–NH₂, attacked in water by HF, with no further water molecules", "context": "The cluster is a free molecule that stands for one site of silicon nitride, with no lattice to hold it. The etchant is met in dilute HF. Clusters and etchants are crossed systematically, so this needn't be a workable etch, and one step's rate isn't a film's etch rate.", "cluster_smiles": "N[Si:1](N)(N)[NH2:2]", "etchant_smiles": "[FH:3]", "numbered_atoms": "1 is the centre, 2 leaves it, and 3 or an atom like it attacks. Protons on N, O, S and halogens are free to move, so the names are of the starting forms.", "total_charge": 0, "method": {"search": "A learned potential (OrbMol-v2), with a correction for the solvent that we fitted to DFT, searched at random for the complexes, intermediates and saddles, with protons passing directly or by way of the other molecules. It kept only paths on which the named etchant breaks the named bond, though a water may bind the centre too, and which leave the cluster's other bonds whole. So an attack by another of the molecules, on another bond or on a capping group may be faster. Most of that search ran on a quicker network that we taught to copy the potential, which then refined the lowest. All structures are closed shells, so no path by way of radicals, or of the solid's own electrons and holes, was searched.", "structures_and_vibrations": "B3LYP-D4 in PySCF, in a C-PCM continuum of water with SMD's radii (but at least 2 Å for metals), then converged the lowest candidates, followed each saddle downhill to both its ends by relaxations in short steps, and gave the vibrations, by differences of its forces. Its basis is def2-SVP on H to F, and def2-TZVP on heavier atoms without the main groups' f functions, with diffuse functions on N, chalcogens and halogens. Every structure, vibration and energy here is from DFT or beyond. ", "energies": "Final energies are single points by PySCF, in the def2-TZVPD basis with density fitting, in SMD's continuum of water at 25 °C, with SMD18's radii for Br and I and at least 2 Å for each metal. Elements past Kr have def2's scalar-relativistic core potentials, and there is no other relativity, no spin–orbit coupling and no counterpoise correction. The second continuum is C-PCM, with 1.2 times the van der Waals radii (1.32 Å for H, and at least 2.4 Å for metals) and no surface tensions. The values in a vacuum are on the same structures. There most ions with two or more negative charges don't bind their last electrons, which only the basis holds in. CCSD(T) is a composite estimate of its basis limit in a vacuum, with ωB97M-V's solvation energy added: Hartree–Fock in quadruple zeta, MP2's correlation extrapolated from triple and quadruple zeta (both by PySCF), and Psi4's DLPNO-CCSD(T) less its local MP2 in triple zeta, with its normal cut-offs, but for a tight one on pairs and looser ones on triples. The bases are jun-cc-pV(n+d)Z for H, B to F and Al to Cl, cc-pwCVnZ for the d block, and aug-cc-pwCVnZ less its highest diffuse shell for the heavier p block, with core potentials from Cu on. The d block's outer cores and the heavier p block's d shells are correlated, and other cores are frozen. On 14 small reactions of ours, the local approximation was 0.014 eV (0.6% of their mean size) from canonical CCSD(T) on average, and at most 0.04 eV (3%), and bound every complex a little too weakly.", "charges_and_bond_orders": "Charges, Wiberg's bond orders (both in intrinsic atomic orbitals) and frontier levels are ωB97M-V's in SMD. Atoms are numbered by their lines in that point's own structure, and angles are in degrees.", "free_energies": "A free energy adds to each method's energy the zero-point and thermal terms of a rigid rotor and harmonic oscillator, with Grimme's free-rotor entropy for soft modes, at 1 mol/L. Each state is the lowest arrangement that was found for it, with no symmetry number or entropy of conformers, so values are for one bond. Changes of conformer and of hydrogen bonds, the moves of protons away from an intermediate's centre or within the reactants' and products' complexes, and a metal's uptake of water are all taken to be fast.", "barriers_and_rates": "The barrier is the largest rise in free energy along the path, from the separate reactants, their complex, or any intermediate that is reached before that rise's top. B3LYP-D4, with estimated thermal terms, judges which minima off the path are so reached. But where such a minimum seemed deep enough to raise the barrier, and its way in lay within about 30 kJ/mol of that top, ωB97M-V at 25 °C settles it for all methods. Every method's barrier is along the path that is lowest by ωB97M-V, which needn't be its own lowest. Rates are Eyring's, with no tunnelling or recrossing. The continuum is that of pure water at 25 °C at every temperature, which is a rough stand-in for a hot or concentrated bath, and its own entropy is counted in the energy. Bringing molecules together costs a gas's entropy here, so a barrier from the separate reactants probably grows too fast with temperature, by roughly 15 kJ/mol in 100 K, and these rates give no reliable activation energy."}, "known_errors": "These calculations missed their check against measurements, in every method. On 31 measured rates of molecules in water, ωB97M-V's barriers are 13 kJ/mol (17%) off on average, which is over a hundredfold in rate. It orders 49 of 53 clearly different pairs of molecules' rates rightly, but its differences are about as far off as the measured ones are large. Against 19 etch rates of Si, Ge and their compounds, each taken as one site's barrier, it's 27 kJ/mol (30%) off, and orders only 16 of 21 clear pairs rightly, so it doesn't predict selectivities. Its 22 activation energies are 30 kJ/mol (51%) too low on average. No molecule tested an oxidation, fluoride's attack on Si, or any bond of Si or Ge but Si–O, and nothing tested HfO₂, ZrO₂, a low-k film or any III–V compound but AlN. For Si–N bonds, ωB97M-V's barriers are 38 kJ/mol (40%) too low on average against six etch rates of silicon nitride, and they wrongly make it faster than silica in dilute HF. In our own tests, three new searches in place of the one, with an earlier and less thorough way of following them up, moved 102 barriers by 4 kJ/mol (6%) on average, 13 of them by over 10, and by at most 26. Converging and vibrating the structures again in a triple-zeta basis on every atom moved 21 smaller cases' barriers by 1.2 kJ/mol (1.4%) on average, and by at most 4. The forces leave out the grid's response. Adding it, on a finer grid, moved 34 structures' free energies by 0.3 kJ/mol on average (0.4% of a typical barrier), and by at most 3.", "separate_reactants": {"about": "The zero of every level is the cluster alone at 1 mol/L, and the etchant together with its waters at 1 mol/L, each in the continuum.", "cluster": {"centre": "Si2", "centre's_charge": 1.73, "centre's_neighbours": [{"atoms": "Si2–N5", "group": "NH₂, which leaves", "length_ang": 1.724, "bond_order": 0.8, "charge": -1.06, "hydrogen_bonds_accepted": 0}, {"atoms": "Si2–N1", "group": "NH₂", "length_ang": 1.724, "bond_order": 0.8, "charge": -1.06, "hydrogen_bonds_accepted": 0, "angle_from_the_leaving_atom": 103}, {"atoms": "Si2–N3", "group": "NH₂", "length_ang": 1.724, "bond_order": 0.8, "charge": -1.06, "hydrogen_bonds_accepted": 0, "angle_from_the_leaving_atom": 103}, {"atoms": "Si2–N4", "group": "NH₂", "length_ang": 1.724, "bond_order": 0.8, "charge": -1.06, "hydrogen_bonds_accepted": 0, "angle_from_the_leaving_atom": 123}], "highest_filled_eV": -9.204, "lowest_empty_eV": 0.841}, "etchant_with_its_waters": {"molecules": "HF", "highest_filled_eV": -14.328}}, "mechanism": "associative: the centre takes a new group, and the bond breaks afterwards", "lowest_path_found": [{"point": "the reactants' complex", "molecules": "SiH₈N₄ + HF", "free_energy_at_25_C_kJ_per_mol": {"ωB97M-V": -19.6, "PBE0-D3(BJ)": -29.0, "r²SCAN-D4": -31.5, "LC-ωPBE-D3(BJ)": -26.2, "CCSD(T)": -13.1, "ωB97M-V in C-PCM": -17.1}, "energy_without_thermal_terms_by_ωB97M-V_kJ_per_mol": -52.5, "centre": "Si2", "centre's_charge": 1.76, "centre's_neighbours": [{"atoms": "Si2–N5", "group": "NH₂, which leaves", "length_ang": 1.78, "bond_order": 0.65, "charge": -0.94, "hydrogen_bonds_accepted": 1}, {"atoms": "Si2–N1", "group": "NH₂", "length_ang": 1.713, "bond_order": 0.82, "charge": -1.06, "hydrogen_bonds_accepted": 0, "angle_from_the_leaving_atom": 102}, {"atoms": "Si2–N3", "group": "NH₂", "length_ang": 1.713, "bond_order": 0.82, "charge": -1.06, "hydrogen_bonds_accepted": 0, "angle_from_the_leaving_atom": 102}, {"atoms": "Si2–N4", "group": "NH₂", "length_ang": 1.703, "bond_order": 0.85, "charge": -1.05, "hydrogen_bonds_accepted": 0, "angle_from_the_leaving_atom": 120}]}, {"point": "saddle 1", "what": "Between the two ends of its descents, Si2–F6 forms and H15 moves from F6 to N5.", "unstable_mode_per_cm": "196i", "that_mode_mostly_changes": ["Si2–F6", "F6–H15"], "free_energy_at_25_C_kJ_per_mol": {"ωB97M-V": 12.6, "PBE0-D3(BJ)": 14.5, "r²SCAN-D4": 8.0, "LC-ωPBE-D3(BJ)": 10.9, "CCSD(T)": 22.4, "ωB97M-V in C-PCM": 17.9}, "energy_without_thermal_terms_by_ωB97M-V_kJ_per_mol": -32.7, "centre": "Si2", "centre's_charge": 1.76, "centre's_neighbours": [{"atoms": "Si2–N5", "group": "NH₃, which leaves", "length_ang": 1.866, "bond_order": 0.5, "charge": -0.79, "hydrogen_bonds_accepted": 0}, {"atoms": "Si2–N1", "group": "NH₂", "length_ang": 1.726, "bond_order": 0.8, "charge": -1.06, "hydrogen_bonds_accepted": 0, "angle_from_the_leaving_atom": 105}, {"atoms": "Si2–N3", "group": "NH₂", "length_ang": 1.703, "bond_order": 0.85, "charge": -1.05, "hydrogen_bonds_accepted": 0, "angle_from_the_leaving_atom": 107}, {"atoms": "Si2–N4", "group": "NH₂", "length_ang": 1.703, "bond_order": 0.85, "charge": -1.05, "hydrogen_bonds_accepted": 0, "angle_from_the_leaving_atom": 107}, {"atoms": "Si2–F6", "group": "F", "length_ang": 2.403, "bond_order": 0.15, "charge": -0.83, "hydrogen_bonds_accepted": 0, "angle_from_the_leaving_atom": 71}], "other_changing_bonds": [{"atoms": "F6–H15", "length_ang": 1.855, "bond_order": 0.05}]}, {"point": "intermediate 1", "what": "an adduct", "molecules": "SiH₉N₄F", "free_energy_at_25_C_kJ_per_mol": {"ωB97M-V": -65.9, "PBE0-D3(BJ)": -62.9, "r²SCAN-D4": -71.7, "LC-ωPBE-D3(BJ)": -65.2, "CCSD(T)": -63.6, "ωB97M-V in C-PCM": -61.9}, "energy_without_thermal_terms_by_ωB97M-V_kJ_per_mol": -116.5, "note": "It's the same molecule as intermediate 2, but for its conformer and any protons away from the centre, with a like group named as the one that leaves. So no saddle need be crossed between them.", "centre": "Si2", "centre's_charge": 1.77, "centre's_neighbours": [{"atoms": "Si2–N5", "group": "NH₃, which leaves", "length_ang": 2.047, "bond_order": 0.38, "charge": -0.77, "hydrogen_bonds_accepted": 0}, {"atoms": "Si2–N1", "group": "NH₂", "length_ang": 1.743, "bond_order": 0.76, "charge": -1.06, "hydrogen_bonds_accepted": 0, "angle_from_the_leaving_atom": 88}, {"atoms": "Si2–N3", "group": "NH₂", "length_ang": 1.743, "bond_order": 0.76, "charge": -1.06, "hydrogen_bonds_accepted": 0, "angle_from_the_leaving_atom": 88}, {"atoms": "Si2–N4", "group": "NH₂", "length_ang": 1.743, "bond_order": 0.76, "charge": -1.06, "hydrogen_bonds_accepted": 0, "angle_from_the_leaving_atom": 88}, {"atoms": "Si2–F6", "group": "F", "length_ang": 1.719, "bond_order": 0.48, "charge": -0.67, "hydrogen_bonds_accepted": 0, "angle_from_the_leaving_atom": 180}]}, {"point": "saddle 2", "what": "Between the two ends of its descents, Si2–N5 breaks.", "unstable_mode_per_cm": "128i", "that_mode_mostly_changes": ["Si2–N5"], "free_energy_at_25_C_kJ_per_mol": {"ωB97M-V": -54.4, "PBE0-D3(BJ)": -49.3, "r²SCAN-D4": -58.2, "LC-ωPBE-D3(BJ)": -48.2, "CCSD(T)": -50.1, "ωB97M-V in C-PCM": -53.0}, "energy_without_thermal_terms_by_ωB97M-V_kJ_per_mol": -90.8, "centre": "Si2", "centre's_charge": 1.83, "centre's_neighbours": [{"atoms": "Si2–N5", "group": "NH₃, which leaves", "length_ang": 2.758, "bond_order": 0.12, "charge": -0.85, "hydrogen_bonds_accepted": 0}, {"atoms": "Si2–N1", "group": "NH₂", "length_ang": 1.72, "bond_order": 0.8, "charge": -1.06, "hydrogen_bonds_accepted": 0, "angle_from_the_leaving_atom": 80}, {"atoms": "Si2–N3", "group": "NH₂", "length_ang": 1.72, "bond_order": 0.79, "charge": -1.06, "hydrogen_bonds_accepted": 0, "angle_from_the_leaving_atom": 81}, {"atoms": "Si2–N4", "group": "NH₂", "length_ang": 1.719, "bond_order": 0.8, "charge": -1.06, "hydrogen_bonds_accepted": 0, "angle_from_the_leaving_atom": 81}, {"atoms": "Si2–F6", "group": "F", "length_ang": 1.655, "bond_order": 0.56, "charge": -0.62, "hydrogen_bonds_accepted": 0, "angle_from_the_leaving_atom": 179}]}, {"point": "the products' complex", "molecules": "SiH₆N₃F + NH₃", "free_energy_at_25_C_kJ_per_mol": {"ωB97M-V": -76.8, "PBE0-D3(BJ)": -75.9, "r²SCAN-D4": -82.8, "LC-ωPBE-D3(BJ)": -72.9, "CCSD(T)": -74.9, "ωB97M-V in C-PCM": -77.0}, "energy_without_thermal_terms_by_ωB97M-V_kJ_per_mol": -104.1, "centre": "Si2", "centre's_charge": 1.84, "centre's_neighbours": [{"atoms": "Si2–N5", "group": "NH₃, which leaves", "length_ang": 4.174, "bond_order": 0, "charge": -0.87, "hydrogen_bonds_accepted": 1}, {"atoms": "Si2–N1", "group": "NH₂", "length_ang": 1.712, "bond_order": 0.81, "charge": -1.07, "hydrogen_bonds_accepted": 0}, {"atoms": "Si2–N3", "group": "NH₂", "length_ang": 1.685, "bond_order": 0.88, "charge": -1.07, "hydrogen_bonds_accepted": 0}, {"atoms": "Si2–N4", "group": "NH₂", "length_ang": 1.712, "bond_order": 0.81, "charge": -1.07, "hydrogen_bonds_accepted": 0}, {"atoms": "Si2–F6", "group": "F", "length_ang": 1.642, "bond_order": 0.57, "charge": -0.61, "hydrogen_bonds_accepted": 0}]}], "barrier": {"at_25_C_kJ_per_mol": {"ωB97M-V": 32.2, "PBE0-D3(BJ)": 43.5, "r²SCAN-D4": 39.5, "LC-ωPBE-D3(BJ)": 37.1, "CCSD(T)": 35.5, "ωB97M-V in C-PCM": 35.0}, "range_over_the_methods_kJ_per_mol": 11.3, "that_range_as_percent_of_ωB97M-V's_barrier": 35, "by_ωB97M-V_it_runs": "from the reactants' complex to saddle 1", "its_parts_by_ωB97M-V_kJ_per_mol": {"energy_in_a_vacuum": 53.4, "the_continuum": -33.5, "zero_point_energy": 9.9, "thermal_enthalpy": -1.4, "minus_T_times_entropy": 3.7}, "the_same_rise_by_the_structures'_B3LYP-D4_kJ_per_mol": 43.5}, "rates": [{"celsius": 25, "barrier_by_ωB97M-V_kJ_per_mol": 32.2, "log10_of_the_rate_per_second_with_1_mol_per_L_of_etchant": {"ωB97M-V": 7.2, "PBE0-D3(BJ)": 5.2, "r²SCAN-D4": 5.9, "LC-ωPBE-D3(BJ)": 6.3, "CCSD(T)": 6.6, "ωB97M-V in C-PCM": 6.7}, "log10_of_the_dilute_rate_constant_from_the_separate_reactants_by_ωB97M-V_L_per_mol_s": "so high that the reactants' meeting would limit it"}, {"celsius": 80, "barrier_by_ωB97M-V_kJ_per_mol": 32.5, "log10_of_the_rate_per_second_with_1_mol_per_L_of_etchant": {"ωB97M-V": 8.1, "PBE0-D3(BJ)": 6.4, "r²SCAN-D4": 7.0, "LC-ωPBE-D3(BJ)": 7.3, "CCSD(T)": 7.6, "ωB97M-V in C-PCM": 7.6}}], "another_path": {"mechanism": "associative: the centre takes a new group, and the bond breaks afterwards", "points": ["the reactants' complex", {"point": "saddle 3", "what": "Between the two ends of its descents, Si2–F6 forms and H15 moves from F6 to N1.", "unstable_mode_per_cm": "194i", "that_mode_mostly_changes": ["Si2–F6", "F6–H15"], "free_energy_at_25_C_kJ_per_mol": {"ωB97M-V": 12.8, "PBE0-D3(BJ)": 14.7, "r²SCAN-D4": 8.2, "LC-ωPBE-D3(BJ)": 11.0, "CCSD(T)": 22.6, "ωB97M-V in C-PCM": 18.1}, "energy_without_thermal_terms_by_ωB97M-V_kJ_per_mol": -32.6, "centre": "Si2", "centre's_charge": 1.76, "centre's_neighbours": [{"atoms": "Si2–N5", "group": "NH₂, which leaves", "length_ang": 1.702, "bond_order": 0.85, "charge": -1.05, "hydrogen_bonds_accepted": 0}, {"atoms": "Si2–N1", "group": "NH₃", "length_ang": 1.866, "bond_order": 0.5, "charge": -0.79, "hydrogen_bonds_accepted": 0, "angle_from_the_leaving_atom": 107}, {"atoms": "Si2–N3", "group": "NH₂", "length_ang": 1.703, "bond_order": 0.85, "charge": -1.05, "hydrogen_bonds_accepted": 0, "angle_from_the_leaving_atom": 131}, {"atoms": "Si2–N4", "group": "NH₂", "length_ang": 1.725, "bond_order": 0.8, "charge": -1.06, "hydrogen_bonds_accepted": 0, "angle_from_the_leaving_atom": 103}, {"atoms": "Si2–F6", "group": "F", "length_ang": 2.403, "bond_order": 0.15, "charge": -0.83, "hydrogen_bonds_accepted": 0, "angle_from_the_leaving_atom": 79}], "other_changing_bonds": [{"atoms": "F6–H15", "length_ang": 1.854, "bond_order": 0.05}]}, {"point": "intermediate 2", "what": "an adduct", "molecules": "SiH₉N₄F", "free_energy_at_25_C_kJ_per_mol": {"ωB97M-V": -65.8, "PBE0-D3(BJ)": -62.9, "r²SCAN-D4": -71.7, "LC-ωPBE-D3(BJ)": -65.2, "CCSD(T)": -63.7, "ωB97M-V in C-PCM": -61.9}, "energy_without_thermal_terms_by_ωB97M-V_kJ_per_mol": -116.5, "note": "It's the same molecule as intermediate 1, but for its conformer and any protons away from the centre, with a like group named as the one that leaves. So no saddle need be crossed between them.", "centre": "Si2", "centre's_charge": 1.77, "centre's_neighbours": [{"atoms": "Si2–N5", "group": "NH₂, which leaves", "length_ang": 1.743, "bond_order": 0.76, "charge": -1.06, "hydrogen_bonds_accepted": 0}, {"atoms": "Si2–N1", "group": "NH₂", "length_ang": 1.743, "bond_order": 0.76, "charge": -1.06, "hydrogen_bonds_accepted": 0, "angle_from_the_leaving_atom": 120}, {"atoms": "Si2–N3", "group": "NH₃", "length_ang": 2.046, "bond_order": 0.38, "charge": -0.77, "hydrogen_bonds_accepted": 0, "angle_from_the_leaving_atom": 88}, {"atoms": "Si2–N4", "group": "NH₂", "length_ang": 1.743, "bond_order": 0.76, "charge": -1.06, "hydrogen_bonds_accepted": 0, "angle_from_the_leaving_atom": 120}, {"atoms": "Si2–F6", "group": "F", "length_ang": 1.719, "bond_order": 0.48, "charge": -0.67, "hydrogen_bonds_accepted": 0, "angle_from_the_leaving_atom": 92}]}, "intermediate 1", "saddle 2", "the products' complex"], "barrier_at_25_C_kJ_per_mol": {"ωB97M-V": 32.4, "PBE0-D3(BJ)": 43.6, "r²SCAN-D4": 39.7, "LC-ωPBE-D3(BJ)": 37.2, "CCSD(T)": 35.7, "ωB97M-V in C-PCM": 35.2}}, "net_reaction": {"about": "That bond's reaction with the neutral reagent, between separate molecules in the continuum with no explicit water, each at 1 mol/L but for water, which is pure. Against eight measured equilibria, ωB97M-V's net reactions are 28 kJ/mol (109%) too favourable for the four in which HF replaces a borate's OH, and 6 (47%) off on average for the rest. Against the NBS tables (Wagman et al., J. Phys. Chem. Ref. Data 11, Suppl. 2, 1982), ωB97M-V in SMD hydrates a lone HF 14 kJ/mol (43%) too weakly, and a water 4 kJ/mol (16%) too strongly, which by itself makes the side with HF too high.", "smiles": "F + N[Si](N)(N)N >> N + N[Si](N)(N)F", "free_energy_at_25_C_kJ_per_mol": {"ωB97M-V": -97.4, "PBE0-D3(BJ)": -93.3, "r²SCAN-D4": -100.8, "LC-ωPBE-D3(BJ)": -94.6, "CCSD(T)": -95.3, "ωB97M-V in C-PCM": -98.0}, "energy_without_thermal_terms_by_ωB97M-V_kJ_per_mol": -91.0}, "starts_in_the_search": 14876, "series": ["Si–NH₂, with NH₂ or OH on the centre, in which what changes is the number of OH groups on the centre", "Si–NH₂, with NH₂ or F on the centre, in which what changes is the number of F groups on the centre", "Si–NH₂, with NH₂ or NHSiH₃ on the centre, in which what changes is the number of NHSiH₃ groups on the centre", "Si(NH₂)₃ bound to N, in which what changes is the group that leaves", "Si(NH₂)₃–NH₂ with each etchant"], "structures_ang": {"the separate cluster": ["N -1.198 -1.166 0.421", "Si 0.000 -0.001 -0.001", "N 0.064 1.573 0.702", "N -0.334 0.322 -1.661", "N 1.466 -0.730 0.536", "H -1.166 -1.616 1.333", "H -2.162 -1.032 0.125", "H -0.646 2.262 0.464", "H 0.356 1.682 1.670", "H -0.529 -0.448 -2.296", "H 0.169 1.063 -2.143", "H 2.333 -0.197 0.517", "H 1.647 -1.711 0.332"], "the reactants' complex": ["N 1.517 0.872 0.004", "Si 0.095 0.012 -0.413", "N -0.021 -1.697 -0.425", "N -0.294 0.509 -1.995", "N -0.989 0.436 0.934", "F -0.162 -0.420 3.089", "H 1.845 0.884 0.968", "H 2.304 0.892 -0.641", "H 0.435 -2.230 -1.163", "H -0.009 -2.219 0.449", "H -0.157 1.469 -2.301", "H -1.014 0.040 -2.539", "H -1.095 1.446 1.061", "H -1.931 0.050 0.828", "H -0.525 -0.045 2.144"], "saddle 1": ["N -0.305 0.205 1.793", "Si -0.216 0.135 0.071", "N -1.525 -0.877 -0.330", "N 0.113 1.752 -0.352", "N 1.337 -0.836 -0.284", "F 0.050 -0.049 -2.310", "H -0.539 -0.629 2.327", "H 0.345 0.788 2.315", "H -2.327 -0.938 0.293", "H -1.763 -1.025 -1.305", "H -0.182 2.506 0.264", "H 0.133 2.018 -1.331", "H 1.310 -1.792 0.085", "H 2.186 -0.389 0.079", "H 1.383 -0.870 -1.316"], "intermediate 1": ["N -0.724 0.918 1.375", "Si -0.310 -0.364 0.270", "N 1.139 -1.297 0.528", "N -1.222 -0.567 -1.202", "N 0.847 0.993 -0.736", "F -1.280 -1.504 1.114", "H -0.642 1.898 1.116", "H -1.535 0.782 1.974", "H 1.116 -2.014 1.249", "H 2.064 -0.876 0.484", "H -1.818 -1.387 -1.279", "H -0.834 -0.330 -2.111", "H 1.376 0.559 -1.499", "H 1.533 1.447 -0.126", "H 0.290 1.742 -1.157"], "saddle 2": ["N -0.793 0.760 1.447", "Si -0.539 -0.631 0.468", "N 0.985 -1.419 0.586", "N -1.321 -0.669 -1.062", "N 1.022 1.199 -0.881", "F -1.475 -1.720 1.292", "H -0.371 1.642 1.172", "H -1.742 0.918 1.783", "H 1.236 -1.803 1.496", "H 1.798 -0.984 0.161", "H -1.563 -1.587 -1.435", "H -0.972 -0.076 -1.810", "H 1.542 0.771 -1.650", "H 1.717 1.640 -0.274", "H 0.476 1.960 -1.293"], "the products' complex": ["N 0.208 2.709 -0.514", "Si 0.574 1.043 -0.370", "N -0.847 0.175 -0.626", "N 1.340 0.364 1.002", "N -1.018 -2.775 0.192", "F 1.742 0.873 -1.510", "H 0.962 3.382 -0.639", "H -0.527 3.107 0.068", "H -1.584 0.513 -1.239", "H -0.941 -0.822 -0.385", "H 0.815 0.273 1.869", "H 2.313 0.589 1.200", "H -1.699 -3.361 -0.296", "H -0.106 -3.218 0.058", "H -1.232 -2.854 1.190"], "saddle 3": ["N -1.191 -1.065 0.109", "Si 0.212 0.158 -0.018", "N 0.231 0.713 -1.628", "N 1.642 -0.804 0.067", "N 0.247 1.009 1.456", "F -1.867 1.358 -0.127", "H -1.193 -1.586 0.993", "H -1.205 -1.750 -0.654", "H -0.466 1.384 -1.933", "H 1.115 0.796 -2.123", "H 1.909 -1.394 -0.718", "H 1.922 -1.235 0.945", "H -0.448 1.724 1.645", "H 1.132 1.171 1.929", "H -2.041 -0.479 0.056"], "intermediate 2": ["N 0.079 0.618 -1.694", "Si -0.300 0.460 -0.001", "N 0.820 -1.252 0.002", "N -1.658 -0.514 0.495", "N 0.796 1.091 1.198", "F -1.239 1.900 -0.003", "H 0.886 0.160 -2.110", "H -0.073 1.523 -2.131", "H 0.785 -1.737 0.904", "H 0.503 -1.925 -0.702", "H -1.685 -1.518 0.335", "H -2.588 -0.118 0.388", "H 1.369 0.481 1.776", "H 0.496 1.901 1.734", "H 1.809 -1.069 -0.193"]}, "run_times": ["search by a learned potential (OrbMol-v2) plus a model of solvation, 3 runs (11 to 15 atoms): 122 to 750 s each on 16 vCPUs (AMD EPYC).", "convergence of saddles, with the descents to their ends, by B3LYP-D4 in C-PCM water, in PySCF, 3 runs (15 atoms): 176 to 209 s each on 4 vCPUs (AMD EPYC, Intel Xeon).", "relaxation of the lowest candidates by B3LYP-D4 in C-PCM water, in PySCF, 8 runs (2 to 15 atoms): 12 to 486 s each on 4 vCPUs (AMD EPYC, Intel Xeon).", "vibrations by B3LYP-D4 in C-PCM water, in PySCF, 11 runs (2 to 15 atoms): 7 to 445 s each on 4 vCPUs (AMD EPYC, Intel Xeon).", "search by a learned potential (OrbMol-v2) plus a model of solvation, 2 runs (2 to 4 atoms): 11 to 14 s each on 4 vCPUs (AMD EPYC).", "def2-TZVPD single points in PySCF, in four functionals in SMD water, and in ωB97M-V also in C-PCM and a vacuum, 11 runs (2 to 15 atoms): 11 to 220 s each on 4 vCPUs (AMD EPYC, Intel Xeon)."]}